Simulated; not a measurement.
{"formula": "Fe3NiP4", "space_group": "Pm", "property": "magnetocrystalline anisotropy and orbital moments", "method": {"name": "r²SCAN with spin–orbit coupling, in the projected form, by second variation, summed by tetrahedra, without the spins' canting", "program": "dft", "known_error": "On 20 ferromagnetic metals in our tests, given their measured structures and orders, it had the measured easy direction for 16 and the anisotropy constant within a factor of two for 10, but another order can reverse its sign. r²SCAN has no unique form for spins that can tilt. On 60 random magnets with small cells, in the DFT code but with smearing, older PAW data and coarser k-meshes, the spin–orbit part in its multicollinear form, which we trust less, differed from the projected form's by a median of 21%, and had the other sign for 6."}, "notes": ["Spin–orbit coupling is added to the collinear state by second variation. In r²SCAN the spin moments within atomic spheres are Fe1 −1.10, Fe2 1.35, Fe3 1.26, Ni 0.14 μB.", "The anisotropy field is 2K/M, the magnetic hardness is √(K/μ₀M²), and the bound on the energy product is for a coercivity as large as that field.", "The anisotropy is for 0 K, and includes the dipolar energy. We haven't tested the orbital moments against measurements.", "The remaining notes are on the crystal's structure and ground state.", "r²SCAN puts the magnetic metals Cr, Fe and Co too low in energy beside many of their compounds, so one that has been made can seem unstable, most of all where that element is among its competing phases.", "r²SCAN can give a metal moments that are too large, or that the real one lacks, and can choose the wrong order."], "values": {"anisotropy_constant_MJ_per_m3": 0.21, "anisotropy_energy_meV_per_magnetic_atom": 0.04, "easy_axis": "b", "hard_axis": "[1 0 0.03]", "direction_is_clear_of_the_k_point_error": true, "anisotropy_field_T": 2.5, "magnetic_hardness_parameter": 2.49, "bound_on_the_energy_product_kJ_per_m3": 8, "spin_magnetisation_T": 0.2, "orbital_moments_μB": {"spins along b": {"Fe1": 0.016, "Fe2": 0.017, "Fe3": 0.011, "Ni": 0.0}, "spins along [−0.04 0 1]": {"Fe1": 0.022, "Fe2": 0.025, "Fe3": 0.019, "Ni": 0.003}}}, "structure": {"cell": {"a": 5.147, "b": 3.134, "c": 5.726, "beta": 89.98}, "sites": [["Fe", "1a", 0, 0, 0], ["Fe", "1a", 0.5012, 0, 0.8984], ["Fe", "1b", -0.0032, 0.5, 0.4015], ["Ni", "1b", 0.4972, 0.5, 0.4962], ["P", "1a", 0.1873, 0, 0.6309], ["P", "1a", 0.6941, 0, 0.2674], ["P", "1b", 0.2996, 0.5, 0.1232], ["P", "1b", 0.8082, 0.5, 0.7707]], "relaxed_in": "r²SCAN", "starting_structure": "a calculated one from the Materials Project"}, "ground_state": {"method": "r²SCAN", "program": "dft", "energy_above_hull_meV_per_atom": 32, "magnetic_order": "ferrimagnetic"}, "notes_on_the_results": {"notes": ["In the calculated order, spins are opposed in all of the Fe1–Fe2 pairs at 2.64 Å and in all of the Fe1–Fe3 pairs at 2.78 Å. An element's sites are numbered as they come in the structure. The real crystal's pattern can be another.", "The easiest direction is b. Spins along [−0.04 0 1] cost 0.0397 meV per magnetic atom more, and along [1 0 0.03], the hardest, 0.0868. The barrier between the first two is K = 0.207 MJ/m³, to within about 0.042 from the k-points and how they are summed.", "In meV per magnetic atom, the energy along [−0.04 0 1] less that along b is made of +0.0309 from spin–orbit coupling in second variation with smearing, +0.0016 from removing the smearing and +0.0073 from the dipolar fields between the atoms (without a sample's shape). Half the change in each element's spin–orbit energy is Fe +0.0297, Ni +0.0026, P −0.0019. That splits what two elements cause together equally between them, and would add up to the first part if second order were exact.", "Orbital moments are means over a site's atoms, projected on orthogonalised (Löwdin) atomic orbitals, in second variation, and positive where parallel to the atom's spin.", "The dipolar part is summed over the spin density of the run without spin–orbit coupling. It leaves out each atom's field on itself, taking an atom to be all the points that lie nearest to it. With touching spheres as the atoms, it would be +0.0078 meV per magnetic atom, in place of +0.0073.", "In its projected form, r²SCAN sees the spin density only along the direction that is being tested, so a tilt of the spins away from that direction has no exchange field. Symmetry lets the spins cant when they lie along some of these directions. The projected form leaves out the energy of that canting, which can exceed the whole anisotropy, and reverse its sign.", "The finest k-mesh has 3,584 points. The directions' energies are summed on it by tetrahedra, which have no smearing but converge more slowly with the k-mesh. The density, the spin and orbital moments and the elements' shares have a Gaussian smearing of 0.1 eV. The PAW data and the cutoff, of 561 eV, are the defaults of the DFT code."]}, "run_times": {"this_property": ["r²SCAN single point (8 atoms, 448 k-points, spin-polarised): 66 s on 4 vCPUs (Intel Xeon).", "NumPy and SciPy, dipolar sum over the spin density: 4 s on 4 vCPUs (Intel Xeon).", "r²SCAN single point with force-theorem magnetic anisotropy, continued from the converged state (8 atoms, 448 k-points, 3,584-point k-mesh for the non-self-consistent bands, spin-polarised): 9.4 min on 4 vCPUs (Intel Xeon).", "Together these used 42 vCPU-minutes."]}}